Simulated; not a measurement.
{"formula": "La2AgP2O", "space_group": "C2/m", "property": "phonon spectrum", "method": {"name": "harmonic phonons by finite displacements in r²SCAN", "program": "The DFT code for the forces and phonopy 4.13 for the interpolation, with our own scripts for the force constants and sums", "known_error": "In our tests of r²SCAN on insulators without moments, the highest optical frequency at Γ, without any longitudinal shift, was typically 1.3% from the measured one (91 crystals) and the entropy at 298 K 1.2% (62), with nine in ten within about 6 and 4%, but one soft polar mode was 30% too low."}, "notes": ["The force constants are from frozen waves at 6 distinct wavevectors, on a superlattice that is at least 8 Å across.", "The LO–TO splitting is from Born charges and ε∞ found by perturbation theory with r²SCAN.", "On a superlattice under 10 Å across the displacements may be off by 5% or more, since it has few of the long waves on which they rest.", "The sums over the modes are given whether or not the crystal survives to each temperature, and leave out anharmonicity and thermal expansion.", "An instability between the calculated wavevectors could be missed, as could a weak one to a uniform strain.", "The Debye temperature is that of a Debye spectrum with the same mean frequency, and can lie far from the usual one, which rests on the sound waves.", "The dispersion's lines are in the reciprocal axes of the conventional cell, and run from Γ up to the wave that doubles the primitive cell. A point with * is interpolated, which is least sure for the lowest branches, and can make a real mode imaginary. At ζ = 0 the longitudinal modes have their shift for that direction. On a superlattice under 10 Å across, a low mode with * can be off by half or more, as one was in our test of HfVGe.", "Wavevectors q are in the reciprocal axes of the conventional cell.", "The remaining notes are on the crystal's structure and ground state.", "r²SCAN puts Cu's and Ag's filled d levels too high, so such a compound's gap is typically 0.6 to 1.1 eV too narrow, and can close."], "values": {"has_imaginary_modes": false, "highest_frequency_cm-1": 450, "optical_frequencies_at_gamma_cm-1": [56, 61, 76, 80, 90, 94, 97, 98, 105, 106, 118, 129, 138, 146, 154, 159, 161, 172, 172, 192, 224, 241, 274, 279, 287, 309, 314, 319, 327, 340, 362, 362, 449], "frequencies_at_zone_boundary_cm-1": {"q = (0, 0, 1/2)": [27, 48, 53, 56, 74, 74, 86, 88, 98, 99, 104, 105, 112, 119, 128, 137, 141, 151, 155, 161, 172, 174, 191, 241, 268, 275, 283, 287, 311, 312, 323, 335, 338, 362, 380, 449], "q = (1, 0, 1/2)": [32, 44, 53, 53, 66, 77, 79, 82, 91, 99, 100, 110, 113, 116, 141, 143, 144, 151, 158, 170, 172, 178, 195, 235, 236, 274, 280, 289, 309, 309, 324, 336, 337, 363, 408, 450], "q = (1, 0, 0)": [38, 47, 60, 73, 74, 79, 82, 86, 90, 103, 107, 113, 115, 120, 130, 133, 143, 151, 157, 169, 170, 173, 191, 247, 254, 270, 275, 287, 308, 314, 320, 331, 338, 367, 389, 449], "q = (1/2, 1/2, 1/2)": [60, 65, 79, 80, 85, 91, 92, 95, 103, 106, 113, 121, 124, 133, 133, 143, 150, 155, 166, 177, 182, 203, 216, 261, 262, 265, 271, 281, 283, 305, 308, 342, 344, 414, 421, 447], "q = (1/2, 1/2, 0)": [60, 62, 76, 84, 88, 89, 99, 100, 100, 105, 115, 117, 120, 121, 137, 145, 147, 159, 168, 181, 182, 204, 216, 259, 266, 266, 273, 281, 282, 303, 308, 342, 344, 417, 418, 447]}, "dispersion_cm-1": {"(ζ, 0, 0)": {"ζ = 0": [0, 0, 0, 60, 61, 76, 80, 90, 95, 97, 98, 105, 106, 118, 131, 138, 154, 159, 161, 172, 172, 180, 192, 241, 244, 275, 279, 287, 309, 314, 319, 328, 340, 362, 397, 449], "ζ = 1/2*": [26, 35, 48, 65, 75, 77, 80, 86, 91, 91, 107, 109, 112, 116, 133, 137, 152, 155, 157, 169, 172, 176, 190, 241, 251, 271, 279, 287, 308, 314, 320, 330, 339, 363, 395, 449], "ζ = 1": [38, 47, 60, 73, 74, 79, 82, 86, 90, 103, 107, 113, 115, 120, 130, 133, 143, 151, 157, 169, 170, 173, 191, 247, 254, 270, 275, 287, 308, 314, 320, 331, 338, 367, 389, 449]}, "(0, ζ, 0)": {"ζ = 0": [0, 0, 0, 56, 61, 76, 80, 91, 94, 97, 98, 105, 106, 118, 129, 138, 146, 154, 159, 161, 172, 192, 200, 224, 241, 274, 279, 309, 312, 319, 327, 340, 355, 362, 362, 449], "ζ = 1/2*": [57, 65, 80, 80, 90, 92, 94, 98, 99, 106, 113, 119, 121, 125, 135, 143, 152, 157, 168, 179, 183, 204, 216, 259, 265, 267, 272, 281, 283, 303, 307, 342, 343, 415, 419, 447], "ζ = 1": [38, 47, 60, 73, 74, 79, 82, 86, 90, 103, 107, 113, 115, 120, 130, 133, 143, 151, 157, 169, 170, 173, 191, 247, 254, 270, 275, 287, 308, 314, 320, 331, 338, 367, 389, 449]}, "(0, 0, ζ)": {"ζ = 0": [0, 0, 0, 59, 61, 76, 80, 90, 96, 97, 98, 105, 106, 118, 130, 140, 149, 154, 161, 161, 172, 172, 192, 241, 266, 279, 280, 287, 309, 314, 319, 336, 340, 362, 375, 449], "ζ = 1/4*": [19, 27, 52, 56, 68, 70, 81, 87, 94, 99, 101, 104, 110, 119, 133, 136, 148, 157, 157, 158, 172, 173, 191, 241, 267, 277, 282, 287, 310, 313, 321, 335, 339, 362, 378, 449], "ζ = 1/2": [27, 48, 53, 56, 74, 74, 86, 88, 98, 99, 104, 105, 112, 119, 128, 137, 141, 151, 155, 161, 172, 174, 191, 241, 268, 275, 283, 287, 311, 312, 323, 335, 338, 362, 380, 449]}}, "density_of_states": {"bin_width_cm-1": 25, "percent_of_modes": [0, 2, 9, 13, 12, 10, 9, 6, 2, 2, 7, 6, 5, 6, 2, 2, 2, 3]}, "mean_frequency_cm-1": 192, "mean_frequency_by_element_cm-1": {"La": 119, "Ag": 105, "P": 241, "O": 327}, "debye_temperature_of_the_mean_frequency_K": 368, "widest_gap_cm-1": 25, "branch_groups": [{"branches": 23, "range_cm-1": [0, 216], "kinetic_energy_percent": {"La": 51, "Ag": 24, "P": 24}}, {"branches": 12, "range_cm-1": [224, 421], "kinetic_energy_percent": {"O": 48, "P": 47}}, {"branches": 1, "range_cm-1": [446, 450], "kinetic_energy_percent": {"P": 97}}], "zero_point_energy_meV_per_atom": 35.7, "vibrational_free_energy_meV_per_atom": {"50 K": 35, "100 K": 31, "200 K": 13, "298 K": -16, "600 K": -146, "1000 K": -377}, "vibrational_entropy_J_per_K_mol_atoms": {"50 K": 3.7, "100 K": 11.2, "200 K": 23.6, "298 K": 32.4, "600 K": 49.0, "1000 K": 61.5}, "isochoric_heat_capacity_J_per_K_mol_atoms": {"50 K": 7.2, "100 K": 14.5, "200 K": 20.8, "298 K": 22.8, "600 K": 24.4, "1000 K": 24.7}, "isochoric_specific_heat_at_298_K_J_per_g_K": 0.295, "mean_on_site_force_constant_N_per_m": {"La": 134, "Ag": 92, "P": 123, "O": 105}, "rms_displacement_along_one_axis_at_298_K_Å": {"La": 0.082, "Ag": 0.105, "P": 0.095, "O": 0.09}, "rms_displacement_along_one_axis_at_0_K_Å": {"La": 0.035, "Ag": 0.043, "P": 0.053, "O": 0.059}, "rms_displacement_by_axis_at_298_K_Å": {"La": {"a": 0.084, "b": 0.079, "c": 0.08}, "Ag": {"a": 0.13, "b": 0.09, "c": 0.115}, "P": {"a": 0.11, "b": 0.091, "c": 0.089}, "O": {"a": 0.092, "b": 0.084, "c": 0.088}}}, "structure": {"cell": {"a": 15.312, "b": 4.34, "c": 10.157, "beta": 131.01}, "sites": [["La", "4i", 0.1339, 0, 0.3119], ["La", "4i", 0.1726, 0, 0.7307], ["Ag", "4i", 0.4109, 0, 0.1223], ["P", "4i", 0.1517, 0, 0.0312], ["P", "4i", 0.454, 0, 0.55], ["O", "4i", 0.278, 0, 0.6286]], "relaxed_in": "r²SCAN", "starting_structure": "a calculated one, made by putting other elements into a structure from the Materials Project or the Crystallography Open Database and relaxing it with the learned potential PET-OMat"}, "ground_state": {"method": "r²SCAN", "program": "dft", "energy_above_hull_meV_per_atom": 6, "magnetic_order": "none"}, "notes_on_the_results": {"notes": ["The optical frequencies at Γ are without the shift of the longitudinal modes, which takes none above the highest.", "The zone's boundary is listed only where a wave doubles the cell. The softest mode there has 48% of its kinetic energy on La and 39% on Ag, and moves the atoms mostly along a. Ag moves furthest."]}, "run_times": {"this_property": ["r²SCAN single point, 97 runs: from 12 s (12 atoms, 192 k-points) to 83 s (24 atoms, 96 k-points) on 16 vCPUs, summing to 69 min.", "r²SCAN DFPT permittivity and Born charges with their ground state (12 atoms, 160 k-points, further k-points of its own for the field's response): 98 s on 16 vCPUs (AMD EPYC).", "phonopy, phonon spectrum and thermal properties from given force constants (12 atoms): 5 s on 4 vCPUs (AMD EPYC).", "phonopy, phonon density of states from given force constants (12 atoms): 3 s on 4 vCPUs (AMD EPYC).", "phonopy, phonon dispersion from given force constants (12 atoms): 2 s on 4 vCPUs (AMD EPYC).", "Together these used 19 vCPU-hours."]}}